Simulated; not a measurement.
{"formula": "AcPdI", "space_group": "R-3m", "property": "spin–orbit splittings at the band edges", "method": {"name": "r²SCAN with spin–orbit coupling", "program": "dft", "known_error": "In our tests on 11 semiconductors with no atom heavier than tellurium, r²SCAN's split-off energies were typically 5% under the measured ones (in Carrier and Wei, arXiv:cond-mat/0403409), while its gaps are usually too narrow, and its spin splittings have had only one test against measurement (Sakano et al., arXiv:1205.3005)."}, "notes": ["The bands, and so the gap, were made self-consistent with spin–orbit coupling, with no atom moved.", "The crystal has an inversion, which with time reversal keeps every level twofold, so no band's spins are split.", "Coordinates of k are in the reciprocal axes of the conventional cell."], "caution": "The crystal's structure or ground state is in some doubt; see the notes after the results.", "structure": {"cell": {"a": 4.539, "c": 35.253}, "sites": [["Pd", "6c", 0, 0, 0.1582], ["Ac", "6c", 0, 0, 0.4441], ["I", "6c", 0, 0, 0.2857]], "relaxed_in": "r²SCAN+rVV10", "starting_structure": "a calculated one from the Alexandria database"}, "values": {"r²SCAN_gap_without_the_coupling_eV": 0.47, "r²SCAN_gap_with_the_coupling_eV": 0.47, "valence_top_at": "near k = (0.01, 0.29, 1.12)", "conduction_bottom_at": "zone-boundary point k = (0.5, 0, 0.5)", "valence_spin_splitting_meV": 0, "valence_spin_splitting_coefficient_α_eV_Å": 0, "conduction_spin_splitting_meV": 0, "conduction_spin_splitting_coefficient_α_eV_Å": 0}, "ground_state": {"method": "r²SCAN+rVV10", "program": "dft", "energy_above_hull_meV_per_atom": 22, "magnetic_order": "none"}, "notes_on_the_results": {"notes": ["Without the coupling, neither edge is a threefold level that lies clear of the other bands, so no split-off energy is given.", "The remaining notes are on the crystal's structure and ground state.", "In r²SCAN+rVV10, a gap as narrow as this crystal's is often half the real one, or less."]}, "run_times": {"this_property": ["r²SCAN single point, 2 runs (6 atoms): 8 s (50 k-points) and 19 s (242 k-points) on 4 vCPUs (Intel Xeon).", "r²SCAN single point with band energies, 2 runs (6 atoms, 121 k-points): 20 s (bands at 42 k-points) and 37 s (bands at 90 k-points) on 4 vCPUs (Intel Xeon).", "r²SCAN+SOC single point with band energies (6 atoms, 100 k-points, with a search for the band edges over many further k-points): 3.3 min on 16 vCPUs (Intel Xeon).", "Together these used 58 vCPU-minutes."]}}